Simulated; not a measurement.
{"formula": "C14H12O2S2", "space_group": "P-1", "property": "electric field gradients and quadrupole couplings", "method": {"name": "r²SCAN+rVV10", "program": "dft", "known_error": "In our tests on 74 crystals, 83 quadrupole couplings of various elements lay typically 10% from the measured ones, and within 25% four times in five, though small ones can be far off."}, "notes": ["The gradients are for atoms at rest. Vzz is the tensor's principal value of largest size. A coupling is the size of eQVzz/h, for the isotope's tabulated quadrupole moment Q (Stone, IAEA, INDC(NDS)-0833, 2021). A site's number counts its element's sites in the structure's order.", "Our tests had no ²H. Where water or a CH₃, NH₃ or NH₄ group turns, a measured coupling is an average, and can be far smaller.", "The remaining notes are on the crystal's structure and ground state.", "In a crystal of molecules, the gap in r²SCAN+rVV10 was typically 35 to 45% narrower than by G₀W₀ in our tests."], "structure": {"cell": {"a": 7.611, "b": 8.44, "c": 10.301, "alpha": 100.96, "beta": 95.79, "gamma": 113.47}, "sites": [["C", "2i", 0.0052, 0.3251, 0.3878], ["C", "2i", 0.0217, 0.7883, 0.5253], ["C", "2i", 0.0485, 0.0976, 0.8531], ["C", "2i", 0.0557, 0.7007, 0.9525], ["C", "2i", 0.1467, 0.9347, 0.1541], ["C", "2i", 0.1421, 0.3375, 0.0553], ["C", "2i", 0.1543, 0.7125, 0.7121], ["C", "2i", 0.2011, 0.9314, 0.5381], ["C", "2i", 0.1904, 0.2314, 0.9569], ["C", "2i", 0.1994, 0.8342, 0.0562], ["C", "2i", 0.1965, 0.4827, 0.4081], ["C", "2i", 0.3029, 0.4899, 0.1571], ["C", "2i", 0.3352, 0.8527, 0.7237], ["C", "2i", 0.3588, 0.9636, 0.6368], ["H", "2i", 0.1004, 0.2404, 0.5537], ["H", "2i", 0.0904, 0.0195, 0.7771], ["H", "2i", 0.1824, 0.5977, 0.3832], ["H", "2i", 0.2194, 1.0188, 0.4709], ["H", "2i", 0.257, 0.04, 0.2353], ["H", "2i", 0.2737, 0.5202, 0.512], ["H", "2i", 0.2719, 0.6065, 0.184], ["H", "2i", 0.3503, 0.8559, 0.0583], ["H", "2i", 0.343, 0.258, 0.9624], ["H", "2i", 0.4384, 0.5279, 0.1189], ["H", "2i", 0.454, 0.8706, 0.801], ["H", "2i", 0.4982, 0.0756, 0.6458], ["O", "2i", 0.3444, 0.6211, 0.8898], ["O", "2i", 0.4375, 0.3862, 0.6178], ["S", "2i", 0.1382, 0.5759, 0.8298], ["S", "2i", 0.3793, 0.4483, 0.3174]], "relaxed_in": "r²SCAN+rVV10", "starting_structure": "a measured one from the Crystallography Open Database"}, "values": {"sites": {"C1": {"Vzz_1e21_V_per_m2": 2.34, "asymmetry": 0.41}, "C2": {"Vzz_1e21_V_per_m2": 3.11, "asymmetry": 0.2}, "C3": {"Vzz_1e21_V_per_m2": 3.29, "asymmetry": 0.03}, "C4": {"Vzz_1e21_V_per_m2": -2.26, "asymmetry": 0.25}, "C5": {"Vzz_1e21_V_per_m2": 3.0, "asymmetry": 0.14}, "C6": {"Vzz_1e21_V_per_m2": 2.22, "asymmetry": 0.48}, "C7": {"Vzz_1e21_V_per_m2": -2.29, "asymmetry": 0.33}, "C8": {"Vzz_1e21_V_per_m2": 3.27, "asymmetry": 0.04}, "C9": {"Vzz_1e21_V_per_m2": 3.09, "asymmetry": 0.21}, "C10": {"Vzz_1e21_V_per_m2": 2.79, "asymmetry": 0.18}, "C11": {"Vzz_1e21_V_per_m2": 2.0, "asymmetry": 0.78}, "C12": {"Vzz_1e21_V_per_m2": 1.97, "asymmetry": 0.74}, "C13": {"Vzz_1e21_V_per_m2": 3.01, "asymmetry": 0.19}, "C14": {"Vzz_1e21_V_per_m2": 3.09, "asymmetry": 0.09}, "H1": {"Vzz_1e21_V_per_m2": 2.73, "asymmetry": 0.06, "isotope": "2H", "quadrupole_coupling_size_MHz": 0.188, "highest_NQR_line_MHz": 0.144}, "H2": {"Vzz_1e21_V_per_m2": 2.89, "asymmetry": 0.06, "isotope": "2H", "quadrupole_coupling_size_MHz": 0.2, "highest_NQR_line_MHz": 0.153}, "H3": {"Vzz_1e21_V_per_m2": 2.71, "asymmetry": 0.03, "isotope": "2H", "quadrupole_coupling_size_MHz": 0.188, "highest_NQR_line_MHz": 0.142}, "H4": {"Vzz_1e21_V_per_m2": 2.88, "asymmetry": 0.05, "isotope": "2H", "quadrupole_coupling_size_MHz": 0.199, "highest_NQR_line_MHz": 0.152}, "H5": {"Vzz_1e21_V_per_m2": 2.86, "asymmetry": 0.07, "isotope": "2H", "quadrupole_coupling_size_MHz": 0.197, "highest_NQR_line_MHz": 0.151}, "H6": {"Vzz_1e21_V_per_m2": 2.69, "asymmetry": 0.05, "isotope": "2H", "quadrupole_coupling_size_MHz": 0.186, "highest_NQR_line_MHz": 0.142}, "H7": {"Vzz_1e21_V_per_m2": 2.71, "asymmetry": 0.03, "isotope": "2H", "quadrupole_coupling_size_MHz": 0.187, "highest_NQR_line_MHz": 0.142}, "H8": {"Vzz_1e21_V_per_m2": 2.83, "asymmetry": 0.05, "isotope": "2H", "quadrupole_coupling_size_MHz": 0.195, "highest_NQR_line_MHz": 0.149}, "H9": {"Vzz_1e21_V_per_m2": 2.8, "asymmetry": 0.06, "isotope": "2H", "quadrupole_coupling_size_MHz": 0.194, "highest_NQR_line_MHz": 0.148}, "H10": {"Vzz_1e21_V_per_m2": 2.7, "asymmetry": 0.03, "isotope": "2H", "quadrupole_coupling_size_MHz": 0.186, "highest_NQR_line_MHz": 0.141}, "H11": {"Vzz_1e21_V_per_m2": 2.85, "asymmetry": 0.05, "isotope": "2H", "quadrupole_coupling_size_MHz": 0.197, "highest_NQR_line_MHz": 0.15}, "H12": {"Vzz_1e21_V_per_m2": 2.89, "asymmetry": 0.06, "isotope": "2H", "quadrupole_coupling_size_MHz": 0.2, "highest_NQR_line_MHz": 0.152}, "O1": {"Vzz_1e21_V_per_m2": 16.5, "asymmetry": 0.23, "Vzz_axis": "towards a neighbouring S", "isotope": "17O", "quadrupole_coupling_size_MHz": 10.2, "highest_NQR_line_MHz": 3.03}, "O2": {"Vzz_1e21_V_per_m2": 16.1, "asymmetry": 0.2, "Vzz_axis": "towards a neighbouring S", "isotope": "17O", "quadrupole_coupling_size_MHz": 9.97, "highest_NQR_line_MHz": 2.97}, "S1": {"Vzz_1e21_V_per_m2": -18.4, "asymmetry": 0.23, "isotope": "33S", "quadrupole_coupling_size_MHz": 30.8, "highest_NQR_line_MHz": 15.5}, "S2": {"Vzz_1e21_V_per_m2": -18.1, "asymmetry": 0.24, "isotope": "33S", "quadrupole_coupling_size_MHz": 30.3, "highest_NQR_line_MHz": 15.3}}}, "ground_state": {"method": "r²SCAN+rVV10", "program": "dft", "energy_above_hull_meV_per_atom": 227, "magnetic_order": "none"}, "notes_on_the_results": {"notes": ["By Löwdin's projections, O1's p orbital along the axis of Vzz holds 1.37 electrons, and the two across it 1.80 each on average; O2's p orbital along the axis of Vzz holds 1.37 electrons, and the two across it 1.80 each on average. These counts move charge from anions to cations, so they compare only between sites with like neighbours, and to about 0.03 electron. In our tests such counts followed large changes of a gradient, but not always those of about 10%.", "The remaining notes are on the crystal's structure and ground state.", "Its volume ends 6% smaller than in the measured structure from which it began. The calculation leaves out thermal and zero-point expansion."]}, "run_times": {"this_property": ["r²SCAN+rVV10 single point with electric field gradients (60 atoms, 75 k-points): 31 s on 16 vCPUs (Intel Xeon).", "r²SCAN+rVV10 single point (60 atoms, 75 k-points): 37 s on 16 vCPUs (Intel Xeon).", "Together these used 18 vCPU-minutes."]}}